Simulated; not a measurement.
{"material": "amorphous La₂Si₂O₇", "defect": "Si in place of O", "method": "These results are calculated by density functional theory, in the hybrid HSE06 unless a key names another functional. The film is modelled by 6 periodic cells, with no surface, which were chosen from 8 for a low energy, a wide gap and few dangling bonds. First the learned potential PET-MAD-S 1.6 quenched them from the melt at about 70 K/ps, with springs to keep hot anions from pairing. r²SCAN then aged each by keeping whichever of over 100 local disturbances lowered it, and r²SCAN+rVV10 relaxed it to zero stress. Plain r²SCAN then relaxed its atoms once more. Each site is a random O atom of a cell. The film only relaxes about the defect, and isn't melted or annealed with it, so an impurity that was there during growth may be bonded otherwise. Our plane-wave PAW DFT code relaxed each charge at fixed volume and spin, first in r²SCAN (500 eV) from distorted starts and from the neighbouring charges' structures, and then in HSE06 (450 eV) from the best of those, at Γ. Spin–orbit coupling and zero-point motion are left out. Charged cells have Kumagai and Oba's correction, and vertical levels that of Gake et al., both in our own code, with the film's dielectric constants from perturbation theory in r²SCAN, at Γ in one to three of its cells.", "known_error": "In our tests, mostly on vacancies, H and main-group guests in oxides and nitrides, a site's thermodynamic level in HSE06 moved by 0.05 eV in VASP at the same structures (root mean square), by 0.2 in a cell four times as large, and by 0.2 with 60% more starts, which moved a mean of six sites by 0.1. Most hardly moved, and a few by 1 eV or more. Those starts moved HSE06's vertical levels by 0.4 eV, and formation energies in both HSE06 and r²SCAN by 0.2, apart from two sites in Si₃N₄. Where we compared them, HSE06's gaps of such cells lay from about 1.5 eV under measured ones (SiO₂ and AlN) to about 1 over (Nb₂O₅), so whether a level near an edge is in a real film's gap isn't settled.", "check_against_measurements": "In HSE06, eleven vertical levels in amorphous oxides were 0.9 eV from measured absorption, photoemission and detrapping energies (root mean square), which misses our bar of 0.6, though an absorption also has the attraction that these leave out. The error in a change was 1.2 eV, against 2.1 for predicting none. HSE06's thermodynamic levels in two silicate glasses failed against redox potentials in melts: under 80% of pairs were in order, and changes were worse than predicting none. A melt compensates each charge and these cells don't, and the errors follow the defect's charge, by about 1 eV for each unit.", "definitions": "A level is the Fermi level at which two relaxed charges are equal in energy, whatever barrier lies between them. A vertical level keeps the atoms of its first charge, and has no attraction between electron and hole. Each method's edges are its own highest filled and lowest empty levels of the same cell with nothing added. They can be tail states, and they and the film's own traps can lie on the miscoordinated atoms that a fast quench leaves. U is the level at which a charge gains an electron less that at which it loses one. It is given only at sites where every carrier is on or beside the defect, so its mean needn't be the difference of the mean levels. A carrier counts as spread if under about half of it lies in a sphere of 15 atoms' volume. So small a cell can't hold a shallow, hydrogen-like state. A state with no unpaired electron is spin-restricted. Each method has its own state of each charge, which is the lowest that it found, except that one with a spread carrier has to be 0.7 eV lower to count, and one with a carrier trapped elsewhere 0.5 eV. Charges that weren't tried can be lower, as the film itself can trap further carriers. A bond is any contact within 0.45 Å of the covalent radii's sum that no third atom bridges at over 80°. Formation energies have the Fermi level at the method's own valence edge, and exchange atoms with Si and O₂ molecules. They leave out what the glass itself gained, where undoing the defect shows a gain. An atom's spin or share is that in its Voronoi cell.", "charges_tried": ["+2", "+1", "0", "−1", "−2"], "site": "5 of 6", "place_angstrom": [7.64, 8.42, 0.37], "bonds_of_the_O_that_was_there_in_r2scan": "Si at 1.63, La at 2.50, La at 2.85, La at 3.12 Å", "the_host_cells_atoms_by_number_of_bonds_in_r2scan": {"La": {"7": 4, "8": 13, "9": 3}, "O": {"2": 2, "3": 37, "4": 31}, "Si": {"4": 20}}, "structure_before_relaxing_made_from_the_r2scan_host": {"lattice_angstrom": [[11.786, 0.058, 0.11], [0.051, 11.281, -0.24], [0.107, -0.241, 11.636]], "positions_angstrom": {"La1": [4.78, 4.21, 3.66], "La2": [4.64, 8.33, 8.77], "La3": [4.33, 10.48, 3.99], "La4": [0.31, 7.92, 4.21], "La5": [5.18, 3.74, 9.41], "La6": [7.48, 11.22, 8.01], "La7": [5.59, -0.11, 11.48], "La8": [0.71, 4.44, 2.29], "La9": [8.58, 6.7, 8.09], "La10": [9.68, 0.58, 11.57], "La11": [11.52, 8.8, 8.54], "La12": [2.45, 5.19, 6.98], "La13": [11.77, 4.0, 9.86], "La14": [10.41, 7.96, 0.88], "La15": [6.3, 6.34, 0.72], "La16": [2.99, 0.35, 8.51], "La17": [12.07, 11.17, 2.31], "La18": [8.87, 5.41, 3.88], "La19": [8.49, 3.2, 6.7], "La20": [7.99, 10.57, 2.6], "O21": [4.79, 10.36, 1.65], "O22": [6.49, 4.02, 1.76], "O23": [2.78, 7.4, 10.29], "O24": [6.23, 8.9, 3.96], "O25": [8.56, 5.87, 1.37], "O26": [8.06, 9.65, 6.59], "O27": [0.55, 6.13, 5.84], "O28": [2.44, 9.76, 0.33], "O29": [11.92, 0.78, 7.49], "O30": [6.97, 8.13, 9.32], "O31": [4.5, 5.45, 10.89], "O32": [4.48, 1.74, 5.13], "O33": [2.77, 1.44, 0.52], "O34": [9.53, 3.14, 4.54], "O35": [11.97, 8.89, 2.26], "O36": [10.41, 8.49, 6.34], "O37": [2.8, 3.29, 2.46], "O38": [3.59, 2.59, 7.53], "O39": [2.21, 9.66, 9.34], "O40": [0.2, 4.15, 7.41], "O41": [1.77, 1.69, 9.85], "O42": [11.02, 6.5, 8.27], "O43": [6.56, 6.21, 3.85], "O44": [0.2, 0.73, 0.2], "O45": [4.75, 5.94, 8.18], "O46": [3.5, 8.15, 1.96], "O47": [9.35, 1.18, 7.39], "O48": [9.44, 8.17, 9.94], "O49": [12.16, 8.43, 10.85], "O50": [4.57, 5.13, 5.78], "O51": [6.71, 3.13, 4.75], "O52": [9.6, 1.11, 2.65], "O53": [2.24, 4.91, 9.64], "O54": [4.41, 5.82, 2.05], "O55": [9.76, 5.34, 6.28], "O56": [11.77, 2.39, 3.24], "O57": [9.77, 10.25, 0.97], "O58": [2.67, 7.62, 7.2], "O59": [8.24, 7.52, 5.2], "O60": [10.84, 5.45, 0.23], "O61": [4.05, 9.81, 6.74], "O62": [7.81, 10.37, 10.43], "O63": [10.66, 1.94, 9.59], "O64": [0.79, 3.28, 0.23], "O65": [5.9, 7.36, 6.23], "O66": [2.18, 6.11, 0.66], "O67": [10.77, 6.39, 3.15], "O68": [6.58, 1.52, 6.77], "O69": [6.47, 0.42, 4.32], "O70": [4.89, 1.89, 2.09], "O71": [7.13, 4.95, 10.31], "O72": [6.96, 5.07, 7.14], "O73": [2.68, 8.84, 4.7], "O74": [7.47, 2.58, 9.24], "O75": [2.68, 0.6, 3.01], "O76": [1.42, 9.88, 6.72], "O77": [2.5, 3.5, 5.28], "O78": [9.9, 3.74, 2.1], "O79": [10.26, 10.76, 8.91], "O80": [7.21, 1.38, 1.05], "O81": [5.1, -0.34, 9.29], "O82": [2.03, 6.26, 3.23], "O83": [5.51, 2.39, 11.3], "O84": [0.24, 10.82, 4.57], "O85": [9.04, 3.42, 11.34], "O86": [2.29, 0.83, 6.03], "O87": [9.29, 4.47, 8.9], "O88": [9.38, 9.58, 4.1], "O89": [4.91, 8.66, 11.22], "Si90": [6.12, 2.6, 1.15], "Si91": [6.63, 7.56, 4.73], "Si92": [2.94, 5.83, 10.77], "Si93": [0.93, 11.26, 5.9], "Si94": [3.02, 6.6, 2.03], "Si95": [10.56, 0.88, 8.4], "Si96": [10.17, 2.49, 3.23], "Si97": [5.58, 5.83, 6.78], "Si98": [6.15, 1.7, 5.23], "Si99": [3.16, 2.26, 5.98], "Si100": [2.76, 8.93, 6.3], "Si101": [3.22, 1.8, 2.07], "Si102": [3.91, 9.25, 0.87], "Si103": [1.92, 8.78, 10.65], "Si104": [1.44, 1.59, 11.42], "Si105": [9.08, 8.95, 5.56], "Si106": [8.24, 3.81, 9.94], "Si107": [8.0, 8.72, 10.49], "Si108": [11.24, 5.53, 6.93], "Si109": [9.53, 4.71, 0.82], "Si110": [7.64, 8.42, 0.37]}}, "gap_in_hse06_ev": 5.53, "gap_in_r2scan_ev": 4.51, "levels": [{"charges": "+2/+1", "above_valence_edge_in_hse06_ev": 3.0, "below_conduction_edge_in_hse06_ev": 2.53, "above_valence_edge_in_r2scan_ev": 2.17}, {"charges": "+1/0", "above_valence_edge_in_hse06_ev": 3.09, "below_conduction_edge_in_hse06_ev": 2.44, "above_valence_edge_in_r2scan_ev": 2.66}, {"charges": "0/−1", "above_valence_edge_in_hse06_ev": 4.85, "below_conduction_edge_in_hse06_ev": 0.68, "above_valence_edge_in_r2scan_ev": 4.08}, {"charges": "−1/−2", "above_valence_edge_in_hse06_ev": 4.17, "below_conduction_edge_in_hse06_ev": 1.36, "above_valence_edge_in_r2scan_ev": 3.61}, {"charges": "0/−2", "above_valence_edge_in_hse06_ev": 4.51, "below_conduction_edge_in_hse06_ev": 1.02, "above_valence_edge_in_r2scan_ev": 3.85}], "vertical_levels": [{"from_charge": "+1", "to_charge": "+2", "above_valence_edge_in_hse06_ev": 1.18, "below_conduction_edge_in_hse06_ev": 4.35}, {"from_charge": "+1", "to_charge": "0", "above_valence_edge_in_hse06_ev": 4.16, "below_conduction_edge_in_hse06_ev": 1.37}, {"from_charge": "0", "to_charge": "+1", "above_valence_edge_in_hse06_ev": 2.2, "below_conduction_edge_in_hse06_ev": 3.33}, {"from_charge": "0", "to_charge": "−1", "above_valence_edge_in_hse06_ev": 5.86, "below_conduction_edge_in_hse06_ev": -0.33, "notes_on_hse06": ["Here it lies within the conduction band."]}, {"from_charge": "−1", "to_charge": "0", "above_valence_edge_in_hse06_ev": 2.39, "below_conduction_edge_in_hse06_ev": 3.14}, {"from_charge": "−1", "to_charge": "−2", "above_valence_edge_in_hse06_ev": 5.15, "below_conduction_edge_in_hse06_ev": 0.38}, {"from_charge": "−2", "to_charge": "−1", "above_valence_edge_in_hse06_ev": 3.2, "below_conduction_edge_in_hse06_ev": 2.33}], "u_by_charge_in_hse06_ev": {"+1": 0.09, "0": 1.76, "−1": -0.67}, "states_in_hse06": [{"charge": "+2", "unpaired_electrons": 0, "carriers": "on or beside the defect", "lowest_of_the_charges_tried_at_fermi_levels": "below 3.00 eV", "formation_energy_in_r2scan_ev": 1.41, "correction_included_in_hse06_ev": 0.58, "bonds_of_the_added_Si": "O at 1.67, O at 1.94, Si at 2.38, La at 3.07 Å", "new_bonds_between_anions": ["O21–Si110 at 1.94 Å", "O57–Si110 at 1.67 Å"], "other_minima": [{"uncorrected_energy_over_this_in_hse06_ev": 0.16, "unpaired_electrons": 0}, {"uncorrected_energy_over_this_in_hse06_ev": 0.77, "unpaired_electrons": 2}], "unpaired_electrons_tried_in_either_method": [0, 2], "starts": {"HSE06": 3, "r²SCAN": 15}, "largest_force_ev_per_angstrom": 0.018, "relaxed_positions_of_atoms_that_moved_over_0.15_angstrom": {"La1": [4.78, 4.21, 3.84], "La2": [4.43, 8.47, 8.71], "La3": [4.48, 10.37, 4.01], "La4": [0.36, 7.78, 4.03], "La5": [5.24, 3.85, 9.28], "La6": [7.52, 10.83, 7.76], "La7": [5.68, 0.01, 11.32], "La9": [8.41, 6.59, 8.48], "La11": [11.61, 8.79, 8.36], "La12": [2.38, 5.4, 6.9], "La14": [10.28, 7.81, 0.9], "La15": [6.27, 5.79, 0.74], "La17": [12.4, 11.25, 2.42], "La19": [8.41, 3.1, 6.79], "La20": [8.42, 10.78, 3.4], "O21": [5.19, 9.99, 1.53], "O22": [6.61, 3.85, 2.12], "O24": [6.3, 8.94, 4.23], "O26": [8.97, 8.71, 7.58], "O27": [0.36, 6.09, 5.71], "O28": [2.32, 9.73, 0.47], "O29": [11.78, 1.14, 7.49], "O30": [6.78, 8.47, 9.18], "O31": [4.51, 5.57, 10.8], "O34": [9.43, 2.89, 4.43], "O35": [11.2, 9.25, 2.42], "O36": [10.92, 8.75, 5.92], "O37": [2.93, 3.15, 2.52], "O42": [10.85, 6.58, 8.16], "O43": [6.82, 6.23, 3.98], "O45": [4.63, 6.17, 8.1], "O46": [3.55, 8.07, 1.82], "O47": [9.2, 1.1, 7.71], "O48": [8.95, 8.0, 10.55], "O49": [12.04, 8.51, 10.9], "O50": [4.55, 5.55, 5.68], "O51": [6.65, 3.16, 4.99], "O52": [9.83, 0.99, 2.46], "O55": [9.64, 5.2, 6.27], "O57": [8.1, 9.34, 1.71], "O58": [2.26, 7.85, 7.06], "O59": [8.59, 7.77, 5.02], "O61": [3.93, 9.86, 6.61], "O62": [7.98, 10.59, 10.2], "O63": [10.58, 1.94, 9.78], "O65": [6.38, 7.33, 6.39], "O67": [10.88, 6.29, 2.94], "O68": [6.6, 1.3, 6.77], "O70": [5.01, 1.69, 1.87], "O71": [7.27, 5.07, 10.19], "O72": [6.72, 4.9, 7.35], "O73": [2.45, 9.1, 4.59], "O75": [2.95, 0.42, 2.88], "O76": [1.33, 10.24, 6.72], "O77": [2.67, 3.69, 5.29], "O79": [10.61, 10.74, 9.02], "O80": [7.35, 1.44, 0.9], "O81": [5.08, -0.21, 9.18], "O83": [5.69, 2.82, 11.41], "O84": [0.05, 11.29, 4.57], "O86": [2.17, 1.11, 6.07], "O87": [9.38, 4.33, 8.91], "O88": [8.66, 10.29, 5.61], "O89": [4.63, 9.03, 10.95], "Si91": [6.92, 7.6, 4.82], "Si93": [0.77, 11.6, 5.92], "Si100": [2.52, 9.17, 6.19], "Si101": [3.37, 1.71, 1.99], "Si105": [9.33, 8.88, 6.02], "Si107": [7.65, 8.97, 10.49], "Si110": [6.66, 8.82, 1.03]}}, {"charge": "+1", "unpaired_electrons": 1, "carriers": "on or beside the defect", "lowest_of_the_charges_tried_at_fermi_levels": "above 3.00 eV and below 3.09 eV", "formation_energy_in_r2scan_ev": 3.58, "correction_included_in_hse06_ev": 0.2, "bonds_of_the_added_Si": "O at 1.72, Si at 2.32, La at 3.21, La at 3.24 Å", "new_bonds_between_anions": ["O57–Si110 at 1.72 Å"], "atoms_with_most_spin": [{"atom": "Si110", "spin": 0.57}], "unpaired_electrons_tried_in_either_method": [1, 3], "starts": {"HSE06": 1, "r²SCAN": 19}, "largest_force_ev_per_angstrom": 0.028, "relaxed_positions_of_atoms_that_moved_over_0.15_angstrom": {"La6": [7.27, 11.03, 7.62], "La7": [5.75, -0.14, 11.41], "La14": [10.61, 7.82, 1.05], "La15": [6.27, 6.18, 0.82], "La17": [12.4, 11.26, 2.39], "La20": [8.21, 10.66, 3.18], "O21": [4.68, 10.46, 1.56], "O26": [8.32, 10.13, 5.72], "O29": [11.77, 0.97, 7.4], "O30": [7.04, 8.56, 8.75], "O33": [2.64, 1.4, 0.62], "O46": [3.65, 8.12, 1.87], "O47": [9.18, 1.07, 7.61], "O48": [9.44, 8.25, 9.62], "O52": [9.74, 1.0, 2.6], "O57": [9.15, 9.91, 0.89], "O58": [2.58, 7.72, 7.13], "O59": [8.18, 7.51, 5.43], "O62": [8.0, 10.68, 9.93], "O68": [6.48, 1.65, 6.84], "O69": [6.38, 0.46, 4.45], "O73": [2.61, 8.99, 4.67], "O74": [7.38, 2.76, 9.21], "O79": [10.62, 10.73, 9.0], "O88": [9.69, 8.94, 3.87], "Si93": [0.84, 11.39, 5.9], "Si105": [9.2, 8.84, 5.4], "Si107": [8.05, 9.01, 9.99], "Si110": [7.67, 9.07, 0.65]}}, {"charge": "0", "unpaired_electrons": 0, "carriers": "on or beside the defect", "lowest_of_the_charges_tried_at_fermi_levels": "above 3.09 eV and below 4.51 eV", "formation_energy_in_r2scan_ev": 6.24, "bonds_of_the_added_Si": "O at 1.82, Si at 2.28, La at 3.13, La at 3.14 Å", "new_bonds_between_anions": ["O57–Si110 at 1.82 Å"], "unpaired_electrons_tried_in_either_method": [0, 2], "starts": {"HSE06": 1, "r²SCAN": 20}, "largest_force_ev_per_angstrom": 0.021, "relaxed_positions_of_atoms_that_moved_over_0.15_angstrom": {"La4": [0.48, 7.79, 4.06], "La6": [7.45, 10.81, 7.71], "La7": [5.77, -0.22, 11.52], "La9": [8.43, 6.55, 8.31], "La11": [11.43, 8.75, 8.35], "La12": [2.38, 5.37, 6.9], "La13": [11.85, 3.89, 9.83], "La15": [6.4, 6.22, 0.74], "La17": [12.4, 11.3, 2.45], "La18": [9.04, 5.4, 3.84], "La19": [8.41, 3.07, 6.78], "La20": [8.27, 10.85, 3.14], "O21": [4.43, 10.51, 1.57], "O24": [6.12, 8.89, 4.3], "O26": [8.83, 8.78, 7.38], "O27": [0.36, 5.96, 5.62], "O28": [2.2, 9.61, 0.36], "O29": [11.73, 1.14, 7.49], "O30": [6.87, 8.26, 9.27], "O33": [2.68, 1.37, 0.64], "O34": [9.46, 2.99, 4.47], "O35": [11.57, 9.13, 2.39], "O36": [10.86, 8.72, 5.83], "O38": [3.68, 2.71, 7.62], "O41": [1.7, 1.56, 9.91], "O42": [10.84, 6.55, 8.05], "O43": [6.8, 6.22, 3.89], "O45": [4.63, 6.12, 8.07], "O47": [9.16, 1.05, 7.71], "O48": [9.35, 8.05, 10.04], "O49": [12.07, 8.36, 10.71], "O50": [4.56, 5.47, 5.64], "O52": [9.86, 1.06, 2.56], "O54": [4.56, 5.9, 2.09], "O55": [9.62, 5.19, 6.25], "O56": [11.88, 2.49, 3.29], "O57": [9.16, 9.98, 0.97], "O58": [2.17, 7.77, 7.02], "O59": [8.52, 7.79, 4.89], "O62": [8.0, 10.52, 10.04], "O63": [10.57, 1.93, 9.78], "O65": [6.44, 7.21, 6.36], "O67": [10.92, 6.33, 2.93], "O68": [6.59, 1.35, 6.75], "O69": [6.34, 0.5, 4.24], "O71": [7.3, 5.07, 10.26], "O72": [6.7, 4.81, 7.34], "O73": [2.49, 9.15, 4.68], "O75": [2.75, 0.77, 3.17], "O76": [1.32, 10.22, 6.81], "O77": [2.64, 3.65, 5.34], "O79": [10.61, 10.74, 9.04], "O82": [2.17, 6.2, 3.22], "O84": [0.14, 11.28, 4.61], "O86": [2.21, 1.08, 6.21], "O87": [9.39, 4.34, 8.9], "O88": [8.69, 10.36, 5.35], "Si91": [6.85, 7.57, 4.76], "Si93": [0.81, 11.58, 5.98], "Si95": [10.53, 0.88, 8.56], "Si99": [3.19, 2.39, 6.09], "Si100": [2.52, 9.15, 6.29], "Si102": [3.73, 9.28, 0.84], "Si105": [9.28, 8.95, 5.83], "Si107": [7.97, 8.87, 10.34], "Si108": [11.12, 5.47, 6.84], "Si110": [7.56, 9.12, 0.97]}}, {"charge": "−1", "unpaired_electrons": 1, "carriers": "on or beside the defect", "formation_energy_in_r2scan_ev": 10.33, "correction_included_in_hse06_ev": 0.04, "bonds_of_the_added_Si": "Si at 2.29, La at 3.00, La at 3.02, La at 3.15, La at 3.24 Å", "atoms_with_most_spin": [{"atom": "Si110", "spin": 0.59}], "unpaired_electrons_tried_in_either_method": [1], "starts": {"HSE06": 1, "r²SCAN": 17}, "largest_force_ev_per_angstrom": 0.022, "relaxed_positions_of_atoms_that_moved_over_0.15_angstrom": {"La6": [7.35, 11.02, 7.69], "La7": [5.84, -0.19, 11.45], "La15": [6.25, 6.06, 0.82], "La20": [8.22, 10.68, 2.91], "O21": [4.59, 10.46, 1.54], "O22": [6.5, 3.93, 1.91], "O24": [6.12, 8.9, 4.06], "O26": [8.23, 10.11, 5.77], "O29": [11.85, 0.93, 7.37], "O30": [7.06, 8.52, 8.84], "O36": [10.27, 8.44, 6.45], "O46": [3.66, 8.06, 1.75], "O47": [9.26, 1.1, 7.56], "O48": [9.46, 8.25, 9.65], "O49": [12.16, 8.27, 10.8], "O52": [9.75, 1.09, 2.75], "O57": [9.96, 10.27, 0.98], "O62": [8.05, 10.64, 9.97], "O79": [10.66, 10.76, 8.97], "O88": [9.72, 9.05, 3.87], "O89": [4.8, 8.86, 11.01], "Si102": [3.85, 9.3, 0.74], "Si105": [9.16, 8.88, 5.37], "Si107": [8.06, 8.96, 10.12], "Si110": [7.38, 8.86, 0.68]}}, {"charge": "−2", "unpaired_electrons": 0, "lowest_of_the_charges_tried_at_fermi_levels": "above 4.51 eV", "formation_energy_in_r2scan_ev": 13.94, "correction_included_in_hse06_ev": 0.33, "bonds_of_the_added_Si": "Si at 2.24, La at 2.98, La at 3.01, La at 3.18, La at 3.24 Å", "unpaired_electrons_tried_in_either_method": [0], "starts": {"HSE06": 1, "r²SCAN": 9}, "largest_force_ev_per_angstrom": 0.026, "relaxed_positions_of_atoms_that_moved_over_0.15_angstrom": {"La2": [4.62, 8.13, 8.72], "La3": [4.36, 10.56, 3.83], "La5": [5.2, 3.28, 9.47], "La6": [7.36, 11.16, 7.82], "La7": [5.85, -0.13, 11.48], "La13": [11.65, 4.14, 9.84], "La15": [6.18, 5.99, 0.71], "La16": [2.98, 0.29, 8.66], "La20": [8.21, 10.71, 2.76], "O21": [4.46, 10.52, 1.5], "O22": [6.55, 3.94, 2.04], "O24": [6.01, 8.89, 4.19], "O26": [8.15, 10.05, 6.03], "O28": [2.14, 9.67, 0.33], "O30": [6.97, 8.62, 8.88], "O31": [4.36, 5.14, 10.87], "O33": [2.78, 1.61, 0.57], "O36": [10.27, 8.43, 6.43], "O39": [2.0, 9.51, 9.31], "O43": [6.47, 6.19, 3.99], "O44": [0.24, 0.91, 0.24], "O45": [4.77, 5.78, 8.27], "O46": [3.69, 8.05, 1.5], "O48": [9.38, 8.27, 9.61], "O49": [12.1, 8.12, 10.8], "O52": [9.78, 1.13, 2.78], "O53": [2.06, 4.99, 9.56], "O56": [11.86, 2.56, 3.31], "O57": [10.1, 10.39, 0.96], "O59": [8.12, 7.54, 5.33], "O61": [4.06, 9.77, 7.0], "O62": [8.04, 10.66, 10.06], "O64": [0.8, 3.45, 0.18], "O65": [5.82, 7.27, 6.37], "O70": [4.86, 1.94, 2.26], "O73": [2.81, 8.96, 4.73], "O79": [10.62, 10.81, 8.99], "O80": [7.28, 1.32, 1.36], "O81": [5.14, 0.53, 9.32], "O82": [2.01, 6.48, 3.13], "O83": [5.72, 2.4, 11.54], "O88": [9.62, 9.19, 3.94], "O89": [4.48, 9.28, 10.78], "Si90": [6.19, 2.53, 1.41], "Si91": [6.5, 7.55, 4.86], "Si97": [5.58, 5.7, 6.87], "Si102": [3.74, 9.41, 0.63], "Si103": [1.8, 8.61, 10.62], "Si104": [1.47, 1.75, 11.44], "Si107": [8.0, 8.95, 10.22], "Si110": [7.23, 8.77, 0.68]}}]}